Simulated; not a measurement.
{"formula": "Sc4ZrZn", "space_group": "P4/mmm", "property": "orbital make-up of the electronic states", "method": {"name": "r²SCAN, with Löwdin's projections of the states", "program": "our DFT code", "known_error": "In our tests on 61 crystals, our DFT code and VASP agreed within 0.05 eV on a centre and 1 point on a share nine times in ten, but another choice of orbitals often changes a share by 10 to 60% of itself, and typically moves a centre by 0.1 eV, or by 0.3 for an early metal's d and 0.7 for a metal's p."}, "notes": ["Our DFT code projects the states on free atoms' orbitals, made orthogonal by Löwdin's method, and our own script averages over energy, so counts and shares are approximate.", "A shell's centre is the mean energy of the middle 80% of its filled states, over all its element's atoms, and its marks are the means around their 10% and 90% points. Its count includes its share of the bonds, so a formally empty shell has one too.", "In our tests against measurement (in arXiv:1505.05245 and arXiv:2007.11150), r²SCAN put the d states of Zn and Cd 1.6 to 3.2 eV too high.", "Energies are from the Fermi level, and states are counted down to −17 eV. A shell may have gaps between its marks, so its centre is a mean and needn't be a level. Weight in a distant band can pull a mark far out, and the centre too.", "Densities of states are of both spins, and are converged to about 5%, except beside narrow peaks and in dips. Those at the Fermi level are averaged over about 0.1 eV, so beside a steep edge they take in its tail.", "The rest of the states lies in shells that aren't named, such as most elements' outer s, or in no orbital, as between the atoms. Most metals' empty p shells aren't projected on, so their neighbours' counts and shares take in part of that weight.", "The d shell of Sc is wide enough to take in part of the neighbours' states, so its weight in the filled states and at the Fermi level can be too high."], "values": {"filled_shells": {"Sc 3d": {"electrons_per_atom": 1.9, "centre_eV": -1.02, "lower_mark_eV": -2.8, "upper_mark_eV": -0.1}, "Zr 4d": {"electrons_per_atom": 3.3, "centre_eV": -1.09, "lower_mark_eV": -2.2, "upper_mark_eV": -0.3}, "Zn 3d": {"electrons_per_atom": 9.9, "centre_eV": -7.23, "lower_mark_eV": -7.4, "upper_mark_eV": -7.1}}, "states_at_the_fermi_level_per_eV_per_atom": 1.07, "mean_states_per_eV_per_atom_in_ranges_from_the_fermi_level": {"−1.5 to 0 eV": 1.08, "−0.3 to 0 eV": 1.25, "0 to 0.3 eV": 1.17, "0 to 1.5 eV": 1.25}, "shares_at_the_fermi_level_percent": {"Sc 3d": 69, "Zr 4d": 16, "the rest": 15}, "states_at_the_fermi_level_per_eV_per_atom_of_its_element": {"Sc 3d": 1.11, "Zr 4d": 1.04, "Zn 3d": 0.02}}, "structure": {"cell": {"a": 3.267, "c": 12.737}, "sites": [["Sc", "2g", 0, 0, 0.3675], ["Sc", "2h", 0.5, 0.5, 0.1727], ["Zr", "1a", 0, 0, 0], ["Zn", "1d", 0.5, 0.5, 0.5]], "relaxed_in": "r²SCAN", "starting_structure": "a calculated one from the Alexandria database"}, "ground_state": {"method": "r²SCAN", "program": "our DFT code", "energy_above_hull_meV_per_atom": 59, "magnetic_order": "none"}, "notes_on_the_results": {"notes": ["Within 1.5 eV of the Fermi level the density of states, per eV and atom and averaged over about 0.1 eV, is highest (1.68) at +0.60 eV. Within 1.5 eV of the Fermi level it is lowest (0.73) at −1.25 eV."]}, "run_times": {"this_property": ["Our DFT code, r²SCAN single point with density of states (6 atoms, 363 k-points, 2,400-point k-mesh for the density of states): 31 s on 4 vCPUs (AMD EPYC)."]}}